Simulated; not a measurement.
{"formula": "KNaPa2O6", "space_group": "R3", "property": "refractive index and optical absorption", "method": {"name": "r²SCAN with spin–orbit coupling, by independent particles, with the shift that would give HSE06's gap without the coupling, and without excitons, local fields or phonons", "program": "dft", "known_error": "In our tests it missed 15 measured gaps of compounds of Tl, Pb or Bi by 0.4 eV on average, mostly too low, and eight refractive indices were 4% too high."}, "notes": ["Each transition is smeared by 0.1 eV, which limits how well an onset is placed.", "r²SCAN misplaces the f levels of Pa, so the transitions from or to them are unreliable.", "The remaining notes are on the crystal's structure and ground state.", "Few compounds of Pa have been made, so a missing competing phase is likelier than usual.", "Where empty 5f levels set the gap, that in r²SCAN can be far narrower than a hybrid functional's, and we haven't tested it against measurement.", "With spin–orbit coupling a gap in r²SCAN is usually too narrow, so it needn't be nearer the real one than the gap without."], "values": {"refractive_index_at_long_wavelengths": 1.91, "electronic_permittivity": 3.67, "refractive_index_at_589_nm": 1.95, "birefringence_at_long_wavelengths": 0.001, "birefringence_at_589_nm": 0.0, "abbe_number": 36, "onset_of_direct_absorption_at_1_per_μm_eV": 5.05, "onset_above_band_gap_eV": 0.65, "onset_of_direct_absorption_at_10_per_μm_eV": 5.63, "direct_absorption_at_589_nm_per_μm": 0, "efficiency_of_an_ideal_solar_cell_0.5_μm_thick_by_direct_absorption_percent": 0.0}, "structure": {"cell": {"a": 6.019, "c": 14.996}, "sites": [["K", "3a", 0, 0, 0], ["Na", "3a", 0, 0, 0.4777], ["Pa", "3a", 0, 0, 0.25], ["Pa", "3a", 0, 0, 0.7522], ["O", "9b", 0.0011, 0.4181, 0.5021], ["O", "9b", 0.0081, 0.5586, 0.0054]], "relaxed_in": "r²SCAN", "starting_structure": "a calculated one from the Alexandria database"}, "ground_state": {"method": "r²SCAN", "program": "dft", "energy_above_hull_meV_per_atom": 25, "magnetic_order": "none"}, "notes_on_the_results": {"notes": ["Every transition is moved up by 1.58 eV, which without the coupling would make the least direct gap 5.06 eV, as in HSE06. The coupling narrows r²SCAN's least direct gap by 0.65 eV, to 2.83 eV, which the shift makes 4.41 eV. It narrows r²SCAN's band gap by 0.65 eV, and the same change turns the 5.05 eV in HSE06 into 4.41 eV.", "Direct absorption that is under 1 per μm, but can still matter in a thick piece, begins at the least direct gap of 4.41 eV.", "The polarisations' onsets lie close together: their spread, from where one reaches 1 per μm to where all do, is 0.02 eV.", "Up to 11 eV, the mean ε₂, smoothed by 0.1 eV, has peaks of 4.9 at 7.6 eV and 4.9 at 9.3 eV.", "Without the coupling, by the same functional and shift, absorption would reach 1 per μm at 5.48 eV, which is 0.43 eV above its band gap of 5.05 eV; the index at 589 nm would be 1.96; the Abbe number would be 35.8; a film's efficiency would be 0.0%."]}, "run_times": {"this_property": ["r²SCAN single point (10 atoms, 4×4×4 k-mesh): 13 s on 4 vCPUs (Intel Xeon).", "HSE06 single point with band energies (10 atoms, 3×3×3 k-mesh, bands at 4 k-points): 27 s on 16 vCPUs (Intel Xeon).", "r²SCAN+SOC single point with band energies (10 atoms, 4×4×4 k-mesh, with a search for the band edges over many further k-points): 12 s on 16 vCPUs (Intel Xeon).", "r²SCAN+SOC single point with independent-particle optics (10 atoms, 98 k-points, 6,272-point k-mesh for the optics, 114 empty bands): 32 min on 32 vCPUs (Intel Xeon).", "r²SCAN single point with independent-particle optics (10 atoms, 98 k-points, 6,272-point k-mesh for the optics, 97 bands): 2.2 min on 16 vCPUs (Intel Xeon).", "r²SCAN single point with independent-particle optics (10 atoms, 5×5×5 k-mesh, 97 bands, k·p interpolation between the k-points): 95 s on 4 vCPUs (Intel Xeon).", "Together these used 18 vCPU-hours."]}}